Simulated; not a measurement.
{"property": "hyperfine couplings of a paramagnetic defect, as ESR and ENDOR would see them", "host": "rutile SnO₂", "formula": "SnO2", "defect": "Ag on a site of Sn", "symbol": "Ag_Sn", "charge": -1, "spin_S": "1", "method": "Every coupling is calculated by DFT, and not measured, in the plane-wave PAW program VASP 6.6.1 (a patched build), with the tensors as in Szász, Hornos, Marsman and Gali (Phys. Rev. B 88, 075202). Each is under its method's name: the screened hybrid HSE06; DD-PBE0, an unscreened hybrid with a share of 1/ε∞ = 0.243 of exact exchange (with ε∞ from r²SCAN in our DFT code); the meta-GGA r²SCAN; or the GGA PBEsol. With less exact exchange a trapped carrier tends to spread further. The cell has 120 sites, on r²SCAN's lattice from our DFT code, with the Γ point alone, a cutoff of 400 eV and the PAW files Ag_sv_GW, O and Sn_d_GW. The starting structure and the spin came from an earlier search over sites, shapes and spins, in r²SCAN and HSE06 in our DFT code. HSE06 relaxed it at that spin, aiming at forces under 0.05 eV/Å. Each method was then made self-consistent at that one structure and spin, from HSE06's orbitals. The contact term includes VASP's perturbative term for the core's polarisation at Ag and O, which VASP finds with a GGA's potential in every method. It leaves out the frozen core's polarisation at Sn. No zero-field splitting is given, since this method can't give one for spins on heavier atoms or on separate anions. The calculation is scalar-relativistic, with no spin–orbit coupling, and so has no g shift and no orbital term. It has no vibrations either. Nuclear spins, moments and abundances are from EasySpin's table, after Stone (IAEA INDC(NDS)-0658 and 0650).", "lab_check": "For transition-metal guests' own nuclei, the method missed its check against 28 measured couplings: HSE06's median error in a coupling's size was 39%, with 8 within 30%. DD-PBE0's was 39%, r²SCAN's 51% and PBEsol's 48%. Even the 16 d³ and d⁵ ions of V to Fe, which have little orbital moment, were all too small in size in HSE06, by 30 to 57%. The 5 d⁷ and d⁸ ions of Co, Ni and Cu, whose orbital term is left out, were all too large, by 15 to 216%. For nuclei other than transition-metal guests' own, the method passed its check against 73 measured couplings of 45 centres: HSE06's median error in a coupling's size was 7%, with 65 within 30%. DD-PBE0's was 7%, r²SCAN's 10% and PBEsol's 19%. HSE06's median error in 16 measured quadrupole couplings' sizes was 8%, and 58 of 71 centres had the point group of their source's model. Signs weren't checked, and many of the measured values were read from abstracts or from others' tables. Another 8 measured centres have no finished calculation.", "known_error": "In tests in HSE06 on a few centres, the largest coupling of the atom with the most spin changed by up to 7% in a cell twice as large (5 centres, in SiC, AlN, Si₃N₄ and HfO₂), by up to 3% with a higher cutoff and finer grids (9 centres), and by under 1% when relaxed further (10). In the first two of those tests, weaker couplings changed by up to 11% and 6%. All of those were at the Γ point. For five more centres in smaller cells of InGaZnO₄, In₂O₃ and ZnO, three of them at a mean-value point, the higher cutoff and finer grids changed none by over 4%. In narrower gaps the spin reaches further, and the errors are larger: for Se⁺ in Si, in PBEsol, 512 sites on a mesh changed the nearest Si's coupling by about 20%, and a weaker one by over a factor of two. Each PAW file was tested on a few small radicals or free ions, against all-electron X2C in PySCF in the same functional, with the coupling's operator by our own code. Each isotope below has VASP's error in a for the worst test with s-like spin, and for the worst with pure p or d spin, whose a comes from polarisation alone, where there was such a test. Those errors are percentages of the all-electron HSE06 value, and a positive one lies on the side away from zero. With p or d spin, much of r²SCAN's and PBEsol's difference from HSE06 in a is this error in the core's treatment, so b and the atoms' spins compare the functionals more fairly. The field gradients weren't tested in that way. Quadrupole couplings of B, Zn, Ga, Ge and In may be somewhat off. Searching 47 defects again, with three times the random moves, found a state that was over 0.1 eV lower at 5 of their 154 stable charges (3%), all in oxides.", "definitions": "Couplings are for H = S·A·I, with the state's whole spin S, and include the sign of the isotope's magnetic moment. The isotropic part a is the contact term. The axial part b is half of the dipolar principal value of largest size, so an axial tensor has a + 2b along its axis and a − b across it. At g = 2, 28.0 MHz splits a line by 1 mT. Vzz is the electric field gradient's principal value of largest size, and η is |Vxx − Vyy|/|Vzz|. In the methods other than HSE06, b and Vzz are from the principal values whose axes lie nearest to HSE06's. An atom's spin is the net spin, in electrons, of all the space that is nearer to it than to any other atom, so a vacancy's is shared among its neighbours. The parts by angular momentum are those within its PAW sphere, which misses much of a diffuse orbital and can take in some of a neighbour's. Places are in Å from the defect's middle. They and the axes are in the Cartesian frame of the primitive cell below. A small v is a vacancy.", "notes": ["Spin lies in the d shell of Ag. Except in high-spin d⁵ and octahedral d³, the missing orbital term can change its couplings by up to a factor of three, or even their sign."], "structure_in_HSE06": {"in_words": "One Ag lies on a 6-fold site of Sn, with 6 O at 2.12 to 2.14 Å.", "atoms_as_element_x_y_z_spin": ["Ag 0.00 0.00 0.00 0.89", "O -1.50 -1.49 0.00 0.15", "O 1.50 1.50 0.00 0.15", "O -0.94 0.94 -1.68 0.18", "O 0.94 -0.95 -1.68 0.18", "O -0.94 0.95 1.68 0.18", "O 0.94 -0.94 1.68 0.18"]}, "spin_on_all_atoms_by_element": {"HSE06": {"Ag": 0.89, "O": 1.1, "Sn": 0.01}, "DD-PBE0": {"Ag": 0.89, "O": 1.1, "Sn": 0.01}, "r²SCAN": {"Ag": 0.84, "O": 1.14, "Sn": 0.02}, "PBEsol": {"Ag": 0.78, "O": 1.18, "Sn": 0.05}}, "isotopes": {"¹⁰⁷Ag": {"I": "1/2", "γ/2π_MHz/T": -1.731, "natural_abundance_percent": 51.839, "tests_on_radicals": {"with pure d spin": {"all_electron_a_in_HSE06_MHz": 108, "VASP's_error_percent": {"HSE06": 2}}, "with s-like spin": {"all_electron_a_in_HSE06_MHz": -1759, "VASP's_error_percent": {"HSE06": 1, "r²SCAN": 1, "PBEsol": 0}}, "VASP's_error_in_b_in_HSE06_percent": 1}}, "¹¹⁹Sn": {"I": "1/2", "γ/2π_MHz/T": -15.966, "natural_abundance_percent": 8.59, "tests_on_radicals": {"with s-like spin": {"all_electron_a_in_HSE06_MHz": -4108, "VASP's_error_percent": {"HSE06": -2, "r²SCAN": -3, "PBEsol": 4}}, "with pure p spin": {"all_electron_a_in_HSE06_MHz": -1134, "VASP's_error_percent": {"HSE06": -9, "r²SCAN": -22, "PBEsol": 8}}, "VASP's_error_in_b_in_HSE06_percent": 0}}, "¹⁷O": {"I": "5/2", "γ/2π_MHz/T": -5.774, "Q_barn": -0.0256, "natural_abundance_percent": 0.038, "tests_on_radicals": {"with s-like spin": {"all_electron_a_in_HSE06_MHz": -275, "VASP's_error_percent": {"HSE06": 3, "r²SCAN": 15, "PBEsol": 6}}, "with pure p spin": {"all_electron_a_in_HSE06_MHz": -58.8, "VASP's_error_percent": {"HSE06": 5, "r²SCAN": 69, "PBEsol": 19}}, "VASP's_error_in_b_in_HSE06_percent": 2}}}, "about_the_shells": "No symmetry was imposed on the runs. The approximate point group has those of the crystal's operations that keep the nearby atoms within 0.07 Å (0.2 Å in a flexible network, if its bonds match), and the main spins and their couplings within 15%, in HSE06 or on a mesh if one was run. Spins and tensors are averaged over it, since the supercell and its k-point often have less symmetry than the defect. Where they split like nuclei by more than that, the group found is too low. A shell is the nuclei of one element that lie about as far from the defect's middle and whose principal values match within about 5% of the largest, by symmetry or by chance. Its values are their mean, and its place, neighbours and axis are those of one of them. Only the defect's own atoms, those with the most spin and the most strongly coupled are given, and none that lies nearly as close to the defect's image in the next cell. The values are for one frozen structure, whose spin can be gathered on fewer atoms than ESR finds. A real centre that hops or tunnels between like distortions shows their average, and one on another of the host's sites may differ.", "approximate_point_group": "D2h", "shells": [{"nucleus": "¹⁰⁷Ag", "count": 1, "role": "the defect's own and the one with the most spin in HSE06", "place_Å": "0.00 0.00 0.00", "neighbours": "6 O at 2.12 to 2.14 Å", "spin_on_each_atom": {"HSE06": 0.888, "DD-PBE0": 0.89, "r²SCAN": 0.843, "PBEsol": 0.776}, "spin_in_its_sphere_in_HSE06": {"s": -0.008, "p": -0.01, "d": 0.928, "f": -0.001}, "isotropic_a_MHz": {"HSE06": 93.3, "DD-PBE0": 92.8, "r²SCAN": 81.2, "PBEsol": 45.5}, "core's_part_of_a_in_HSE06_MHz": 19.0, "axial_b_MHz": {"HSE06": 2.97, "DD-PBE0": 2.96, "r²SCAN": 2.56, "PBEsol": 2.17}, "principal_values_in_HSE06_MHz": [99.2, 91.8, 88.8], "axis_of_b_in_HSE06": "0.71 -0.71 0.00"}, {"nucleus": "¹¹⁹Sn", "count": 2, "place_Å": "0.00 0.00 3.19", "from_the_nearest_atom_with_the_most_spin_Å": 3.19, "neighbours": "6 O at 2.02 to 2.08 Å", "spin_on_each_atom": {"HSE06": -0.001, "DD-PBE0": -0.001, "r²SCAN": 0.0, "PBEsol": 0.001}, "spin_in_its_sphere_in_HSE06": {"s": -0.004, "d": 0.001, "f": 0.001}, "isotropic_a_MHz": {"HSE06": 104, "DD-PBE0": 103, "r²SCAN": 108, "PBEsol": 88.9}, "axial_b_MHz": {"HSE06": -2.05, "DD-PBE0": -2.08, "r²SCAN": -2.35, "PBEsol": -3.19}, "principal_values_in_HSE06_MHz": [107, 106, 100], "axis_of_b_in_HSE06": "0.71 -0.71 0.00"}, {"nucleus": "¹⁷O", "count": 2, "place_Å": "1.50 1.50 0.00", "from_the_nearest_atom_with_the_most_spin_Å": 2.12, "neighbours": "2 Sn at 2.02 Å and 1 Ag at 2.12 Å", "spin_on_each_atom": {"HSE06": 0.147, "DD-PBE0": 0.147, "r²SCAN": 0.148, "PBEsol": 0.14}, "spin_in_its_sphere_in_HSE06": {"s": 0.012, "p": 0.128}, "isotropic_a_MHz": {"HSE06": -47.9, "DD-PBE0": -47.8, "r²SCAN": -50.1, "PBEsol": -47.7}, "core's_part_of_a_in_HSE06_MHz": 9.83, "axial_b_MHz": {"HSE06": -12.5, "DD-PBE0": -12.4, "r²SCAN": -12.3, "PBEsol": -10.9}, "principal_values_in_HSE06_MHz": [-72.9, -35.8, -35.2], "axis_of_b_in_HSE06": "0.71 0.71 0.00", "quadrupole_coupling_eQVzz/h_MHz": {"HSE06": 7.5, "DD-PBE0": 7.48, "r²SCAN": 7.25, "PBEsol": 7.53}, "η_in_HSE06": 0.11}, {"nucleus": "¹⁷O", "count": 4, "place_Å": "0.94 -0.94 1.68", "from_the_nearest_atom_with_the_most_spin_Å": 2.14, "neighbours": "2 Sn at 2.02 Å and 1 Ag at 2.14 Å", "spin_on_each_atom": {"HSE06": 0.176, "DD-PBE0": 0.176, "r²SCAN": 0.178, "PBEsol": 0.178}, "spin_in_its_sphere_in_HSE06": {"s": 0.01, "p": 0.152}, "isotropic_a_MHz": {"HSE06": -37.9, "DD-PBE0": -37.8, "r²SCAN": -40.1, "PBEsol": -30.1}, "core's_part_of_a_in_HSE06_MHz": 12.2, "axial_b_MHz": {"HSE06": -15.0, "DD-PBE0": -15.0, "r²SCAN": -14.9, "PBEsol": -14.2}, "principal_values_in_HSE06_MHz": [-67.9, -23.1, -22.7], "axis_of_b_in_HSE06": "0.38 -0.38 0.85", "quadrupole_coupling_eQVzz/h_MHz": {"HSE06": 7.51, "DD-PBE0": 7.49, "r²SCAN": 7.21, "PBEsol": 7.39}, "η_in_HSE06": 0.16}, {"nucleus": "¹¹⁹Sn", "count": 4, "place_Å": "2.37 -2.37 1.60", "from_the_nearest_atom_with_the_most_spin_Å": 3.71, "neighbours": "6 O at 2.02 to 2.08 Å", "spin_on_each_atom": {"HSE06": 0.001, "DD-PBE0": 0.001, "r²SCAN": 0.001, "PBEsol": 0.002}, "spin_in_its_sphere_in_HSE06": {"s": -0.001, "d": 0.003, "f": 0.001}, "isotropic_a_MHz": {"HSE06": 19.1, "DD-PBE0": 18.3, "r²SCAN": 12.7, "PBEsol": 2.12}, "axial_b_MHz": {"HSE06": -2.3, "DD-PBE0": -2.31, "r²SCAN": -2.27, "PBEsol": -2.71}, "principal_values_in_HSE06_MHz": [21.9, 20.9, 14.5], "axis_of_b_in_HSE06": "0.67 -0.67 -0.34"}, {"nucleus": "¹¹⁹Sn", "count": 4, "place_Å": "2.38 2.37 -1.60", "from_the_nearest_atom_with_the_most_spin_Å": 3.72, "neighbours": "6 O at 2.02 to 2.08 Å", "spin_on_each_atom": {"HSE06": 0.002, "DD-PBE0": 0.002, "r²SCAN": 0.002, "PBEsol": 0.005}, "spin_in_its_sphere_in_HSE06": {"p": 0.001, "d": 0.002, "f": 0.001}, "isotropic_a_MHz": {"HSE06": -4.37, "DD-PBE0": -5.16, "r²SCAN": -28.7, "PBEsol": -103}, "axial_b_MHz": {"HSE06": -2.77, "DD-PBE0": -2.79, "r²SCAN": -2.78, "PBEsol": -3.1}, "principal_values_in_HSE06_MHz": [-9.91, -1.64, -1.55], "axis_of_b_in_HSE06": "-0.31 -0.31 0.90"}, {"nucleus": "¹⁷O", "count": 2, "place_Å": "3.32 3.32 0.00", "from_the_nearest_atom_with_the_most_spin_Å": 4.69, "neighbours": "3 Sn at 2.04 to 2.08 Å", "spin_on_each_atom": {"HSE06": 0.015, "DD-PBE0": 0.015, "r²SCAN": 0.018, "PBEsol": 0.021}, "spin_in_its_sphere_in_HSE06": {"s": 0.001, "p": 0.013}, "isotropic_a_MHz": {"HSE06": -5.48, "DD-PBE0": -5.49, "r²SCAN": -7.12, "PBEsol": -9.88}, "core's_part_of_a_in_HSE06_MHz": 0.99, "axial_b_MHz": {"HSE06": -1.4, "DD-PBE0": -1.39, "r²SCAN": -1.56, "PBEsol": -1.67}, "principal_values_in_HSE06_MHz": [-8.27, -4.09, -4.07], "axis_of_b_in_HSE06": "0.71 0.71 0.00", "quadrupole_coupling_eQVzz/h_MHz": {"HSE06": 6.5, "DD-PBE0": 6.48, "r²SCAN": 6.26, "PBEsol": 6.43}, "η_in_HSE06": 0.17}, {"nucleus": "¹¹⁹Sn", "count": 12, "place_Å": "-2.38 2.38 4.80", "from_the_nearest_atom_with_the_most_spin_Å": 5.86, "neighbours": "6 O at 2.06 to 2.07 Å", "spin_on_each_atom": {"HSE06": 0.0, "DD-PBE0": 0.0, "r²SCAN": 0.0, "PBEsol": 0.0}, "isotropic_a_MHz": {"HSE06": 3.78, "DD-PBE0": 3.76, "r²SCAN": 2.9, "PBEsol": -11.0}, "axial_b_MHz": {"HSE06": -0.16, "DD-PBE0": -0.16, "r²SCAN": -0.17, "PBEsol": -0.18}, "principal_values_in_HSE06_MHz": [4.02, 3.86, 3.45], "axis_of_b_in_HSE06": "-0.43 0.43 0.79"}], "agreement_between_methods": {"about": "Each is against HSE06. The overlap is 1 − Σ|s − s′|/Σ(|s| + |s′|) over all atoms, and is 1 where their spins are the same. The counts and the mean are over the shells above that have a principal value of 5 MHz or more in HSE06, and the mean is of the changes' sizes, in the principal value whose axis lies nearest to that of HSE06's largest. DD-PBE0 has nearly HSE06's share of exact exchange in this host, so their agreement is little test.", "DD-PBE0": {"overlap_of_the_atoms'_spins": 1.0, "shells_with_the_same_sign_of_a": "7 of 7", "same_strongest_shell": true, "mean_change_in_the_largest_principal_value_percent": 2}, "r²SCAN": {"overlap_of_the_atoms'_spins": 0.98, "shells_with_the_same_sign_of_a": "7 of 7", "same_strongest_shell": true, "mean_change_in_the_largest_principal_value_percent": 46}, "PBEsol": {"overlap_of_the_atoms'_spins": 0.94, "shells_with_the_same_sign_of_a": "7 of 7", "same_strongest_shell": false, "mean_change_in_the_largest_principal_value_percent": 174}}, "host_crystal": {"space_group": "P4_2/mnm", "primitive_cell_Å": ["0.0000 0.0000 3.2007", "4.7596 0.0000 0.0000", "0.0000 4.7596 0.0000"], "supercell_matrix": [[-2, 2, -1], [2, -1, -2], [-2, -2, 1]], "nearest_image_Å": 12.4}, "run_times": ["a rough start in PBEsol or PBEsol+U, an HSE06 relaxation, and the couplings in HSE06 and then in the three other methods, in VASP (120 atoms): 6,445 s on 16 vCPUs (AMD EPYC)."]}